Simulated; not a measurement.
{"formula": "BaAu2O4", "space_group": "I4_1/a", "property": "Seebeck coefficient against doping and temperature", "of": {"carriers": "holes"}, "method": {"name": "Boltzmann equation at a constant relaxation time, on r²SCAN's bands with spin–orbit coupling", "program": "The DFT code and BoltzTraP2 26.3.1"}, "notes": ["BoltzTraP2 interpolated the bands from 107 k-points that symmetry leaves distinct, and misses further points near the edges by about 1 meV.", "Each mass is that of one parabolic band with as many holes and the same conductivity or Seebeck coefficient.", "The values without an axis are for grains of all orientations side by side.", "While one sign of carrier conducts, the coefficient depends on how the relaxation time changes with energy, and not on its length. The second set of values has scattering in proportion to the density of states, which in doped crystals missed measurements by more, nearly always falling short, and sometimes had the wrong sign.", "Doping only moves the Fermi level in the static crystal's bands, which is crude at 10²¹ per cm³. Phonon drag and polarons are left out, and whether the crystal can be so doped or so heated isn't calculated.", "The remaining notes are on the crystal's structure and ground state.", "In our tests on compounds of Rh, Ir, Pd, Pt or Au with oxygen or a halogen, the gap in r²SCAN was typically 30 to 50% narrower than HSE06's, which may itself be too wide."], "caution": "Some of these results are doubtful; see the notes after them.", "structure": {"origin_choice": 2, "cell": {"a": 6.472, "c": 10.27}, "sites": [["Ba", "4a", 0, 0.25, 0.125], ["Au", "8d", 0, 0, 0.5], ["O", "16f", 0.1491, 0.0153, 0.3291]], "relaxed_in": "r²SCAN", "starting_structure": "a measured one from the Crystallography Open Database"}, "values": {"net_doping_per_cm3": [1e+18, 1e+19, 1e+20, 1e+21], "seebeck_coefficient_microvolt_per_K": {"300 K": [713, 516, 328, 177], "600 K": [827, 628, 431, 239], "900 K": [864, 667, 469, 272]}, "seebeck_coefficient_with_scattering_by_density_of_states_microvolt_per_K": {"300 K": [580, 382, 193, 70], "600 K": [744, 546, 352, 186], "900 K": [822, 626, 429, 243]}, "seebeck_coefficient_by_axis_microvolt_per_K": {"a": {"300 K": [712, 515, 328, 185], "600 K": [831, 633, 436, 244], "900 K": [866, 669, 470, 273]}, "c": {"300 K": [714, 517, 327, 168], "600 K": [821, 623, 426, 234], "900 K": [861, 665, 466, 270]}}, "conductivity_over_relaxation_time_1e18_per_ohm_m_s": {"300 K": [0.0055, 0.055, 0.53, 4.2], "600 K": [0.0039, 0.039, 0.39, 3.7], "900 K": [0.0035, 0.035, 0.35, 3.4]}, "conductivity_over_relaxation_time_by_axis_1e18_per_ohm_m_s": {"a": {"300 K": [0.0042, 0.042, 0.4, 3.2], "600 K": [0.0031, 0.031, 0.31, 2.9], "900 K": [0.0028, 0.028, 0.28, 2.8]}, "c": {"300 K": [0.0082, 0.081, 0.78, 6.3], "600 K": [0.0056, 0.056, 0.56, 5.2], "900 K": [0.005, 0.05, 0.49, 4.8]}}, "undoped_seebeck_coefficient_microvolt_per_K": {"900 K": 144}, "undoped_seebeck_coefficient_with_scattering_by_density_of_states_microvolt_per_K": {"900 K": 96}, "undoped_seebeck_coefficient_by_axis_microvolt_per_K": {"a": {"900 K": 176}, "c": {"900 K": 110}}, "undoped_conductivity_over_relaxation_time_1e18_per_ohm_m_s": {"900 K": 0.00019}, "undoped_conductivity_over_relaxation_time_by_axis_1e18_per_ohm_m_s": {"a": {"900 K": 0.00015}, "c": {"900 K": 0.00027}}, "undoped_carriers_of_each_sign_per_cm3": {"900 K": 3e+16}, "fermi_level_below_the_valence_band_top_eV": {"300 K": [-0.14, -0.08, -0.02, 0.05], "600 K": [-0.36, -0.24, -0.12, 0.01], "900 K": [-0.6, -0.42, -0.24, -0.05]}, "conductivity_mass_in_electron_masses": {"300 K": [5.1, 5.1, 5.4, 6.7], "600 K": [7.2, 7.2, 7.2, 7.6], "900 K": [8.0, 8.0, 8.0, 8.2]}, "seebeck_mass_in_electron_masses": {"300 K": [5.5, 5.5, 5.9, 7.8], "600 K": [6.6, 6.6, 6.6, 6.7], "900 K": [5.9, 5.9, 5.9, 5.8]}, "highest_power_factor_over_relaxation_time_1e10_W_per_m_K2_s": {"300 K": 13, "600 K": 21, "900 K": 25}, "doping_at_that_power_factor_per_cm3": {"300 K": 1e+21, "600 K": 1e+21, "900 K": 1e+21}, "seebeck_coefficient_at_that_power_factor_microvolt_per_K": {"300 K": 177, "600 K": 239, "900 K": 272}, "gap_of_these_bands_eV": 1.75}, "ground_state": {"method": "r²SCAN", "program": "dft", "energy_above_hull_meV_per_atom": 0, "magnetic_order": "none"}, "notes_on_the_results": {"notes": ["The holes are so heavy that they may hop rather than move in bands, which the calculation assumes.", "The bands have a gap of 1.75 eV, against a gap of 1.84 eV without spin–orbit coupling.", "Within 0.3 eV of their top, the valence bands have maxima at Γ (one valley), at Γ (one valley, 0.12 eV lower) and at a point near k = (0.21, 0.04, 0) (one valley, 0.27 eV lower). Here k is in the reciprocal axes of the conventional cell. Valleys with a barrier of under 15 meV between them count as one.", "The undoped values hang on the gap, and the coefficient above all on the assumption that electrons and holes have the same relaxation time. At 900 K they hold only for a perfect crystal, since a real one's defects can outnumber so few carriers. At 900 K the coefficient can be tens of μV/K off, since the sums count no state over 18 kT from the Fermi level. At 300 and 600 K the gap is too wide for the sums to give them.", "The highest power factor is sought among the dopings of 10¹⁷ to 10²¹ per cm³ that give the coefficient the carriers' own sign, and leave the Fermi level within 0.5 eV of the gap. At 300, 600 and 900 K it is still rising at one of those limits."], "on_the_method": {"known_error": "In our only tests with gaps over 1 eV in r²SCAN, on three oxides and TiCoSb, whose gaps reach 2.2 eV, it fell short of all 14 measured coefficients, typically by a third."}}, "run_times": {"this_property": ["r²SCAN+SOC single point with band energies, 2 runs (14 atoms, 4×4×4 k-mesh): 29 s (bands at 34 k-points) and 33 s (bands at 101 k-points) on 16 vCPUs.", "BoltzTraP2, band interpolation and Boltzmann transport (14 atoms, 11 bands, 107 irreducible k-points): 4 s on 4 vCPUs (AMD EPYC).", "BoltzTraP2, band interpolation and search for valleys (14 atoms, 11 bands, 107 irreducible k-points): 3 s on 4 vCPUs (AMD EPYC).", "Together these used 17 vCPU-minutes."]}}